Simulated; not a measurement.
{"formula": "Cm2S3", "space_group": "Pnma", "property": "electric field gradients and quadrupole couplings", "method": {"name": "r²SCAN", "program": "dft", "known_error": "In our tests on 74 crystals, none a known magnet or with a U, 83 quadrupole couplings lay typically 10% from the measured ones, but small ones can be far off, and in four salts with nearly degenerate d orbitals Fe's Mössbauer splittings were mostly 1.6 to 3 times too large."}, "notes": ["The gradients are for atoms at rest. Vzz is the tensor's principal value of largest size. A coupling is the size of eQVzz/h, for the isotope's tabulated quadrupole moment Q (Stone, IAEA, INDC(NDS)-0833, 2021). A site's number counts its element's sites in the structure's order.", "Spin–orbit coupling is left out, which can move the gradients at and beside Cm. In our tests it moved some heavy elements' by next to nothing, and Bi's in Bi₂Se₃ by over half.", "The gradients are those of the magnetic state, whose order, uneven filling of the orbitals or slight distortion can give a site a gradient or an asymmetry that the structure's symmetry forbids. Where it makes a site's atoms differ, the largest is given. An NQR line leaves out the hyperfine field of that order, which would split it.", "The remaining notes are on the crystal's structure and ground state.", "Nearly all the compounds of Cm from which the hull is built are copies of like elements' compounds, so a missing competing phase is likelier than usual.", "With spin–orbit coupling a gap in r²SCAN is usually too narrow, so it needn't be nearer the real one than the gap without.", "r²SCAN can choose the wrong magnetic order, or give one to a crystal that really has none."], "caution": "Some of these results are doubtful; see the notes after them.", "structure": {"cell": {"a": 10.853, "b": 3.968, "c": 10.662}, "sites": [["Cm", "4c", 0.0094, 0.25, 0.186], ["Cm", "4c", 0.1912, 0.25, 0.5055], ["S", "4c", 0.1196, 0.25, 0.9442], ["S", "4c", 0.2726, 0.25, 0.197], ["S", "4c", 0.4536, 0.25, 0.873]], "relaxed_in": "r²SCAN", "starting_structure": "a guess, made by putting other elements into another crystal's structure, with its cell estimated from like compounds, by learned potentials and a fit to DFT's volumes"}, "values": {"sites": {"Cm1": {"Vzz_1e21_V_per_m2": null}, "Cm2": {"Vzz_1e21_V_per_m2": null}, "S1": {"Vzz_1e21_V_per_m2": -2.84, "asymmetry": 0.43, "Vzz_axis": "towards a neighbouring Cm", "isotope": "33S", "quadrupole_coupling_size_MHz": 4.77, "highest_NQR_line_MHz": 2.46}, "S2": {"Vzz_1e21_V_per_m2": 1.86, "asymmetry": 0.15, "Vzz_axis": "at 58° to its shortest bond (to Cm)", "isotope": "33S", "quadrupole_coupling_size_MHz": 3.12, "highest_NQR_line_MHz": 1.56}, "S3": {"Vzz_1e21_V_per_m2": -2.17, "asymmetry": 0.17, "Vzz_axis": "towards a neighbouring Cm", "isotope": "33S", "quadrupole_coupling_size_MHz": 3.63, "highest_NQR_line_MHz": 1.83}}}, "ground_state": {"method": "r²SCAN", "program": "dft", "energy_above_hull_meV_per_atom": 0, "magnetic_order": "antiferromagnetic"}, "notes_on_the_results": {"notes": ["In 10²¹ V/m², Vzz comes out as +14.8 (asymmetry 0.28) at Cm1 and −13.3 (asymmetry 0.32) at Cm2. That isn't given as a value, since the f shell may be partly filled, and this calculation can't be relied on for which of its orbitals are filled.", "By Löwdin's projections, S1's p orbital along the axis of Vzz holds 1.59 electrons, and the two across it 1.53 each on average; S2's p orbital along the axis of Vzz holds 1.55 electrons, and the two across it 1.57 each on average; S3's p orbital along the axis of Vzz holds 1.59 electrons, and the two across it 1.54 each on average. These counts move charge from anions to cations, so they compare only between sites with like neighbours, and to about 0.03 electron. In our tests an imbalance of under 0.2 electron followed the gradient poorly.", "The remaining notes are on the crystal's structure and ground state.", "At its size, the gap in r²SCAN is typically 20 to 40% too narrow, by our tests, and can be under half the real one."]}, "run_times": {"this_property": ["r²SCAN single point with electric field gradients (20 atoms, 90 k-points, spin-polarised): 40 s on 16 vCPUs (AMD EPYC).", "r²SCAN single point (20 atoms, 90 k-points, spin-polarised): 2.4 min on 16 vCPUs (Intel Xeon).", "Together these used 49 vCPU-minutes."]}}